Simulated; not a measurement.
{"formula": "PmHoO2Te", "space_group": "P2_1/m", "property": "electric field gradients and quadrupole couplings", "method": {"name": "r²SCAN", "program": "our DFT code", "known_error": "In our tests on 74 crystals, 83 quadrupole couplings of various elements lay typically 10% from the measured ones, and within 25% four times in five, though small ones can be far off."}, "notes": ["The gradients are for atoms at rest. Vzz is the tensor's principal value of largest size. A coupling is the size of eQVzz/h, for the isotope's tabulated quadrupole moment Q (Stone, IAEA, INDC(NDS)-0833, 2021). A site's number counts its element's sites in the structure's order.", "Spin–orbit coupling is left out, which can move the gradients at and beside Te. In our tests it moved some heavy elements' by next to nothing, and Bi's in Bi₂Se₃ by over half.", "Any hyperfine field from the 4f moments of Pm and Ho is left out.", "The remaining notes are on the crystal's structure and ground state.", "Pm and Ho are calculated as trivalent, with their 4f electrons held in the core, so those moments and levels are left out. Their PAW files are pslibrary's, regenerated with an added f projector that was set by agreement with VASP.", "The gap in r²SCAN is usually too narrow, but the 4f levels that are left out, above all Pr's and Tb's, can really lie inside a wide gap, and make the real one narrower still.", "The ground state's values with spin–orbit coupling are our DFT code's without it, plus the changes that VASP finds in r²SCAN, since our DFT code can't add it with our PAW files that hold 4f electrons in the core."], "caution": "Some of these results are doubtful; see the notes after them.", "structure": {"cell": {"a": 6.861, "b": 4.104, "c": 7.825, "beta": 107.09}, "sites": [["Pm", "2e", 0.1768, 0.25, 0.4241], ["Ho", "2e", 0.1564, 0.25, 0.9129], ["O", "2e", 0.9839, 0.25, 0.6282], ["O", "2e", 0.9896, 0.25, 0.1151], ["Te", "2e", 0.5485, 0.25, 0.251]], "relaxed_in": "r²SCAN", "starting_structure": "a calculated one from the Alexandria database"}, "values": {"sites": {"Pm": {"Vzz_1e21_V_per_m2": null}, "Ho": {"Vzz_1e21_V_per_m2": null}, "O1": {"Vzz_1e21_V_per_m2": 1.19, "asymmetry": 0.58, "Vzz_axis": "at 86° to its shortest bond (to Ho)", "isotope": "17O", "quadrupole_coupling_size_MHz": 0.738, "highest_NQR_line_MHz": 0.209}, "O2": {"Vzz_1e21_V_per_m2": 1.27, "asymmetry": 0.83, "Vzz_axis": "at 87° to its shortest bond (to Ho)", "isotope": "17O", "quadrupole_coupling_size_MHz": 0.787, "highest_NQR_line_MHz": 0.214}, "Te": {"Vzz_1e21_V_per_m2": 5.45, "asymmetry": 0.63}}}, "ground_state": {"method": "r²SCAN", "program": "our DFT code", "energy_above_hull_meV_per_atom": 1, "magnetic_order_without_4f_moments": "none"}, "notes_on_the_results": {"notes": ["In 10²¹ V/m², Vzz comes out as +8.28 (asymmetry 0.33) at Pm and +14.0 (asymmetry 0.71) at Ho. That isn't given as a value, since the 4f electrons are frozen as a round shell, which leaves out their own gradient.", "By Löwdin's projections, O1's p orbital along the axis of Vzz holds 1.65 electrons, and the two across it 1.66 each on average; O2's p orbital along the axis of Vzz holds 1.65 electrons, and the two across it 1.66 each on average. These counts move charge from anions to cations, so they compare only between sites with like neighbours, and to about 0.03 electron. In our tests an imbalance of under 0.2 electron followed the gradient poorly.", "Where the asymmetry is near 1, Vzz's sign and axis say little."]}, "run_times": {"this_property": ["Our DFT code, r²SCAN single point with electric field gradients (10 atoms, 180 k-points): 23 s on 4 vCPUs (Intel Xeon).", "Our DFT code, r²SCAN single point (10 atoms, 180 k-points): 40 s on 4 vCPUs (Intel Xeon).", "Together these used 4.2 vCPU-minutes."]}}